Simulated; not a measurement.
{"formula": "MgMnSb", "space_group": "Pnma", "property": "band gap", "method": {"name": "HSE06, without phonons or spin–orbit coupling", "program": "dft", "known_error": "In our tests HSE06 closed several narrow gaps, of up to 0.3 eV, and an optical one of 0.75 eV. A zero can also be false where the real crystal has a lower symmetry."}, "notes": ["The run keeps the crystal's symmetry, so it could miss a gap that needs orbitals or charges to order.", "The remaining notes are on the crystal's structure and ground state.", "r²SCAN can give a metal moments that are too large, or that the real one lacks, and can choose the wrong order.", "r²SCAN's large moments on Mn made several metals' volumes over 5% too large in our tests."], "structure": {"cell": {"a": 7.547, "b": 4.299, "c": 7.773}, "sites": [["Mg", "4c", 0.0234, 0.25, 0.1938], ["Mn", "4c", 0.1118, 0.25, 0.5583], ["Sb", "4c", 0.2421, 0.25, 0.8878]], "relaxed_in": "r²SCAN", "starting_structure": "a guess, made by putting other elements into a known structure and scaling its cell"}, "values": {"band_gap_eV": 0.0}, "ground_state": {"method": "r²SCAN", "program": "dft", "energy_above_hull_meV_per_atom": 62, "band_gap_eV": 0.0, "band_gap_with_spin_orbit_eV": 0.0, "magnetic_order": "antiferromagnetic"}, "run_times": {"this_property": ["HSE06 single point with band energies (12 atoms, 72 k-points, bands at 11 k-points, spin-polarised): 81 s on 16 vCPUs (AMD EPYC).", "HSE06 single point (12 atoms, 72 k-points, spin-polarised): 58 s on 16 vCPUs (AMD EPYC).", "Together these used 37 vCPU-minutes."]}}